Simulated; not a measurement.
{"formula": "Ce2In5Cl12", "space_group": "C2/m", "property": "altermagnetism and spin splitting", "method": {"name": "r²SCAN+U (U = 1 eV on Ce)", "program": "dft", "known_error": "Its classing of a given order agreed with a second analysis for all 137 antiferromagnets in our tests, so it is as sure as the calculated order and structure."}, "notes": ["These values belong to the calculated collinear order, which may well not be the real one, and another order would have others.", "In the calculated order, spins are opposed in all of the Ce–Ce pairs at 4.88 Å and in none at 4.99 Å. The real crystal's pattern can be another.", "The remaining notes are on the crystal's structure and ground state.", "In our tests on UO₂, CeO₂ and CeF₃, the gap in r²SCAN+U was about 1 to 3 eV too narrow (against the measured gaps in Chen and Kaltsoyannis, J. Phys. Chem. C 126, 11426, 2022; Lukens et al., Chemical Science, 2023; and Itoh et al., Journal of Luminescence, 2009).", "r²SCAN+U can choose the wrong magnetic order, or give one to a crystal that really has none."], "caution": "The crystal's structure or ground state is in some doubt; see the notes after the results.", "values": {"is_altermagnet": false, "largest_spin_moment_within_a_sphere_μB": 0.99}, "structure": {"cell": {"a": 16.229, "b": 9.874, "c": 7.268, "beta": 107.13}, "sites": [["Ce", "4g", 0, 0.2529, 0], ["In", "2c", 0, 0, 0.5], ["In", "4i", 0.2458, 0, -0.002], ["In", "4i", 0.3438, 0, 0.489], ["Cl", "4i", 0.0803, 0, 0.2059], ["Cl", "4i", 0.4834, 0, 0.2149], ["Cl", "8j", 0.0972, 0.1898, 0.7376], ["Cl", "8j", 0.1705, 0.3103, 0.2225]], "relaxed_in": "r²SCAN+U (U = 1 eV on Ce)", "starting_structure": "a calculated one from the Alexandria database"}, "ground_state": {"method": "r²SCAN+U", "program": "dft", "energy_above_hull_meV_per_atom": 53, "magnetic_order": "antiferromagnetic"}, "notes_on_the_results": {"notes": ["It isn't an altermagnet, since a translation takes one spin's atoms to the other's, which makes the two spins' bands the same at every k-point. None of the orders that were searched is one.", "The remaining notes are on the crystal's structure and ground state.", "The crystal's relaxation moved far from the starting structure."]}}